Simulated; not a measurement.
{"material": "amorphous SiO₂/largely crystalline HfO₂ with an oxide layer of 75% B and 25% La", "family": "dipole layers between amorphous silica and largely crystalline hafnia", "design": {"dopant": "B", "codopant": "La", "share": 25}, "added_cations_1e14_per_cm2": {"B": 5.44, "La": 1.81}, "method": "Learned potentials made this structure. NEP89 quenched the two films, and PET-MAD relaxed them, and then, with every mass set to 25 u, melted the middle of the stack at 5000 K, held it at 3200 K for 4.5 ps, cooled it to 1400 K in 9 ps and then to 100 K, and relaxed it. r²SCAN at 500 eV (PAW, Γ point, dipole correction) then relaxed it for up to 12 steps, towards 0.12 eV/Å. Atoms tagged 0 stayed where the potentials put them, and those tagged 2 moved as one body. The undoped stacks' and crystalline oxides' values were calculated beforehand in the DFT code, with the same PAW files. A threshold shift is the vacuum step of a blank, which is the same stack with a layer of HfO₂, less this stack's.", "check_against_measurements": "This method missed its check: for six elements, differences between mean shifts were 0.32 V off, where 0.25 was allowed and predicting no change gives 0.44. That supports a large change's direction, and not its size. The other quantities are unchecked.", "limits": "There is no silicon channel, gate metal or fixed charge, and the layer was put at the interface by hand. The potentials have no explicit long-range electrostatics. PET-MAD's energies favour large dipoles more than r²SCAN's do, so it probably exaggerates differences between layers. The slab's free faces can set its gap. The melt's height is fixed by an assumed volume for each oxide, which the added thickness mostly repeats.", "note": "This is one small glass. Its step scatters from glass to glass by 0.6 to 1.2 V, depending on the layer, so only the mean of many is a prediction. A state's shares are as the DFT code divides it among the atoms, and another division would give other shares.", "zero_of_the_shifts": "The blank only adds HfO₂ to HfO₂, which should shift nothing, yet its vacuum step lies 0.26 ± 0.05 V from that of the stack with no layer, for an unknown cause. So the zero of these shifts is unsure by about that much, and those from the blank were mostly more negative than the measured ones.", "threshold_shift_of_all_cells_V": {"mean": -0.348, "standard_error": 0.078, "cells": 126, "mean_from_the_stack_with_no_layer": -0.085}, "r2SCAN": {"vacuum_step_hafnia_less_silica_eV": -1.393, "slab_gap_eV": 4.28, "highest_filled_state_shares": {"O": 0.94, "Si": 0.01, "Hf": 0.03, "B": 0.02, "La": 0.01}, "lowest_empty_state_shares": {"O": 0.39, "Si": 0.0, "Hf": 0.59, "B": 0.0, "La": 0.01}, "threshold_shift_V": 0.291, "largest_force_left_eV_per_angstrom": 0.1, "dopants": {"B": {"effective_coordination_number": 2.94, "oxygen_bond_angstrom": 1.376, "share_of_its_oxygens_on_Si": 0.0, "share_of_its_oxygens_on_Hf": 0.69}, "La": {"effective_coordination_number": 4.96, "oxygen_bond_angstrom": 2.408, "share_of_its_oxygens_on_Si": 0.3, "share_of_its_oxygens_on_Hf": 0.3}}, "Si_O_Si_bridges": 47, "oxygens_on_one_Si": 2, "O_O_bonds": 0}, "structure_from_the_learned_potentials": {"cell_angstrom": [10.5, 10.5, 29.0], "elements": "O Si O Si O O Si Si O Si O Si O O O O Si O O O O Si Si O O O Si O O O O O Si O O O O Si O O O O Si O O Si Si Si O O O Si O O Si O O O O O O Si Si O O O O O Si Si Si Si O O O O O Hf O Hf O Hf O O O O Hf O O O Hf O O O Hf Hf O O O O O Hf O O O Hf O O O O O Hf Hf Hf Hf Hf Hf O O Hf O O O O Hf Hf O Hf O O Hf O Hf O O O O Hf Hf Hf O O O O O O O O O O B B O O B O O O La La B O B B", "tags": "11000111100000111010100001100110101010001001010000001100100111111111110012121112111122121221121111122122122212211212212221221212222211112212121111111111111111111111", "positions_angstrom": [[2.437, 10.162, 12.768], [6.846, 2.342, 11.31], [5.775, 4.204, 5.583], [0.482, 7.724, 6.226], [7.397, 4.171, 7.593], [2.786, 3.836, 10.055], [5.746, 10.239, 11.008], [2.472, 8.519, 12.52], [6.69, 3.676, 12.264], [7.151, 4.893, 6.146], [1.87, 5.605, 8.462], [2.647, 4.184, 8.472], [4.549, 8.046, 6.484], [10.038, 4.964, 7.458], [6.914, 2.638, 9.704], [6.941, 5.34, 10.449], [6.312, 6.655, 9.818], [0.224, 9.252, 5.682], [7.566, 7.69, 9.778], [6.677, 8.81, 7.597], [5.662, 1.253, 11.586], [1.114, 0.074, 6.134], [10.056, 5.0, 5.826], [2.691, 8.866, 8.387], [0.391, 0.531, 7.503], [1.056, 4.654, 12.023], [2.539, 3.902, 11.68], [0.072, 7.45, 7.802], [1.223, 1.496, 5.353], [10.219, 5.84, 9.994], [0.298, 1.157, 12.14], [8.544, 4.627, 5.322], [2.883, 9.483, 9.866], [0.797, 4.043, 5.346], [2.562, 2.311, 12.102], [3.434, 2.932, 5.638], [6.938, 10.21, 9.914], [5.918, 7.465, 7.115], [4.088, 4.281, 7.736], [10.306, 6.548, 5.344], [3.968, 7.857, 13.018], [8.363, 1.619, 7.688], [0.286, 5.98, 8.482], [9.778, 3.355, 10.776], [2.669, 10.062, 6.188], [7.246, 5.186, 12.027], [9.507, 0.617, 8.31], [7.537, 9.067, 8.943], [5.611, 6.534, 8.408], [2.092, 7.518, 6.174], [8.942, 9.605, 8.415], [4.738, 3.371, 6.54], [8.202, 1.602, 11.815], [9.844, 1.044, 9.794], [7.131, 2.637, 8.077], [1.788, 3.089, 7.6], [8.862, 5.33, 12.244], [5.706, 2.26, 7.31], [6.842, 6.506, 6.178], [6.45, 6.433, 12.906], [4.434, 9.842, 10.17], [9.665, 1.79, 11.18], [5.401, 7.641, 12.29], [5.124, 7.144, 10.791], [3.511, 4.74, 12.611], [2.393, 8.341, 10.903], [6.058, 9.132, 12.189], [2.08, 0.354, 10.266], [1.874, 0.881, 11.813], [10.12, 4.846, 11.278], [1.808, 2.898, 5.962], [3.081, 8.616, 6.822], [3.957, 8.002, 17.829], [2.016, 9.012, 23.674], [1.867, 2.72, 19.33], [5.516, 9.01, 23.67], [0.414, 8.373, 18.547], [0.125, 6.758, 19.54], [9.038, 0.146, 19.987], [3.767, 2.613, 23.236], [3.889, 2.91, 17.433], [3.529, 1.666, 19.58], [7.196, 5.391, 18.018], [4.466, 7.108, 15.657], [3.769, 4.082, 21.845], [7.268, 4.081, 21.854], [4.047, 0.996, 16.185], [2.025, 6.569, 23.618], [2.007, 6.012, 19.928], [0.266, 4.085, 21.857], [7.266, 2.608, 23.24], [3.833, 5.168, 17.941], [5.465, 5.366, 19.929], [9.016, 6.568, 23.625], [3.859, 6.61, 19.429], [9.101, 9.328, 18.272], [7.297, 0.054, 18.051], [2.224, 1.284, 15.655], [5.923, 4.236, 16.02], [2.02, 3.761, 23.666], [7.27, 1.356, 21.654], [5.579, 9.421, 18.405], [3.775, 6.61, 21.66], [0.259, 1.359, 21.659], [0.592, 6.986, 15.968], [5.519, 5.199, 22.142], [0.264, 9.331, 21.86], [7.269, 6.609, 21.663], [9.214, 2.68, 19.534], [3.765, 9.33, 21.853], [9.014, 3.76, 23.674], [0.379, 1.431, 19.577], [5.591, 3.999, 18.262], [3.768, 7.861, 23.247], [0.465, 0.45, 15.901], [0.266, 7.864, 23.254], [9.016, 5.2, 22.15], [5.49, 7.918, 19.805], [5.518, 1.316, 23.606], [7.267, 7.861, 23.25], [3.765, 1.355, 21.654], [10.44, 0.521, 17.809], [7.269, 9.328, 21.856], [5.518, 6.566, 23.62], [7.22, 6.795, 19.541], [0.265, 2.612, 23.244], [5.673, 0.109, 20.05], [5.517, 10.444, 22.137], [0.268, 6.611, 21.668], [9.014, 9.012, 23.678], [2.015, 10.448, 22.143], [5.514, 3.758, 23.667], [8.875, 4.077, 18.162], [4.085, 0.428, 18.093], [7.221, 2.829, 17.998], [8.968, 5.401, 19.971], [2.015, 1.32, 23.611], [9.015, 10.448, 22.144], [7.307, 1.448, 19.521], [2.019, 5.201, 22.144], [2.035, 0.256, 20.067], [9.013, 1.317, 23.617], [8.823, 7.945, 19.758], [7.137, 8.03, 17.769], [9.665, 8.978, 16.237], [8.989, 5.867, 15.843], [5.52, 1.981, 15.356], [1.452, 7.602, 13.282], [9.516, 1.392, 14.946], [9.542, 3.105, 16.559], [10.12, 6.144, 16.49], [0.383, 8.357, 15.934], [7.682, 2.923, 15.05], [4.771, 9.457, 16.181], [6.381, 3.037, 15.47], [2.449, 4.405, 16.105], [5.385, 2.632, 19.705], [10.319, 5.633, 17.775], [2.643, 5.964, 14.381], [6.847, 6.435, 15.818], [3.249, 4.155, 17.097], [1.392, 9.18, 15.586], [4.285, 8.17, 16.465], [8.905, 2.47, 15.515]]}, "structure_after_r2SCAN": {"cell_angstrom": [10.5, 10.5, 29.0], "elements": "O Si O Si O O Si Si O Si O Si O O O O Si O O O O Si Si O O O Si O O O O O Si O O O O Si O O O O Si O O Si Si Si O O O Si O O Si O O O O O O Si Si O O O O O Si Si Si Si O O O O O Hf O Hf O Hf O O O O Hf O O O Hf O O O Hf Hf O O O O O Hf O O O Hf O O O O O Hf Hf Hf Hf Hf Hf O O Hf O O O O Hf Hf O Hf O O Hf O Hf O O O O Hf Hf Hf O O O O O O O O O O B B O O B O O O La La B O B B", "tags": "11000111100000111010100001100110101010001001010000001100100111111111110012121112111122121221121111122122122212211212212221221212222211112212121111111111111111111111", "positions_angstrom": [[2.424, 10.069, 12.763], [6.856, 2.306, 11.307], [5.775, 4.204, 5.583], [0.482, 7.724, 6.226], [7.397, 4.171, 7.593], [2.785, 3.794, 10.039], [5.746, 10.202, 11.029], [2.477, 8.421, 12.514], [6.712, 3.65, 12.248], [7.151, 4.893, 6.146], [1.87, 5.605, 8.462], [2.647, 4.184, 8.472], [4.549, 8.046, 6.484], [10.038, 4.964, 7.458], [6.92, 2.619, 9.703], [7.002, 5.322, 10.429], [6.34, 6.628, 9.809], [0.224, 9.252, 5.682], [7.581, 7.676, 9.755], [6.677, 8.81, 7.597], [5.674, 1.219, 11.598], [1.114, 0.074, 6.134], [10.056, 5.0, 5.826], [2.691, 8.866, 8.387], [0.391, 0.531, 7.503], [1.089, 4.602, 12.021], [2.558, 3.825, 11.661], [0.072, 7.45, 7.802], [1.223, 1.496, 5.353], [10.23, 5.806, 9.996], [0.295, 1.092, 12.142], [8.544, 4.627, 5.322], [2.889, 9.426, 9.882], [0.797, 4.043, 5.346], [2.563, 2.233, 12.072], [3.434, 2.932, 5.638], [6.933, 10.186, 9.929], [5.918, 7.465, 7.115], [4.088, 4.281, 7.736], [10.306, 6.548, 5.344], [3.974, 7.779, 13.018], [8.363, 1.619, 7.688], [0.286, 5.98, 8.482], [9.798, 3.319, 10.796], [2.669, 10.062, 6.188], [7.28, 5.151, 12.008], [9.507, 0.617, 8.31], [7.537, 9.067, 8.943], [5.611, 6.534, 8.408], [2.092, 7.518, 6.174], [8.942, 9.605, 8.415], [4.738, 3.371, 6.54], [8.209, 1.564, 11.812], [9.855, 1.034, 9.79], [7.131, 2.637, 8.077], [1.788, 3.089, 7.6], [8.892, 5.293, 12.25], [5.706, 2.26, 7.31], [6.842, 6.506, 6.178], [6.469, 6.38, 12.9], [4.435, 9.799, 10.194], [9.675, 1.753, 11.187], [5.409, 7.585, 12.295], [5.153, 7.088, 10.795], [3.554, 4.637, 12.589], [2.422, 8.257, 10.894], [6.054, 9.084, 12.199], [2.062, 0.276, 10.275], [1.865, 0.8, 11.816], [10.148, 4.81, 11.282], [1.808, 2.898, 5.962], [3.081, 8.616, 6.822], [3.892, 7.793, 17.818], [1.961, 8.794, 23.669], [1.824, 2.492, 19.305], [5.461, 8.792, 23.665], [0.378, 8.146, 18.558], [0.08, 6.525, 19.53], [8.99, -0.077, 19.989], [3.712, 2.395, 23.231], [3.833, 2.695, 17.407], [3.482, 1.439, 19.576], [7.159, 5.163, 18.018], [4.405, 6.913, 15.641], [3.714, 3.864, 21.84], [7.214, 3.863, 21.849], [4.009, 0.799, 16.186], [1.97, 6.351, 23.614], [1.962, 5.789, 19.925], [0.211, 3.867, 21.853], [7.211, 2.39, 23.236], [3.786, 4.944, 17.935], [5.416, 5.149, 19.917], [8.961, 6.35, 23.621], [3.805, 6.386, 19.408], [9.065, 9.102, 18.278], [7.253, -0.173, 18.055], [2.176, 1.083, 15.685], [5.885, 4.022, 16.027], [1.965, 3.543, 23.661], [7.215, 1.138, 21.65], [5.531, 9.204, 18.4], [3.72, 6.392, 21.655], [0.204, 1.141, 21.655], [0.534, 6.779, 15.94], [5.464, 4.982, 22.137], [0.209, 9.113, 21.856], [7.214, 6.391, 21.659], [9.173, 2.457, 19.531], [3.71, 9.112, 21.849], [8.959, 3.542, 23.669], [0.338, 1.213, 19.576], [5.549, 3.774, 18.251], [3.713, 7.644, 23.242], [0.416, 0.26, 15.909], [0.211, 7.646, 23.249], [8.961, 4.982, 22.145], [5.435, 7.697, 19.792], [5.463, 1.098, 23.601], [7.212, 7.643, 23.245], [3.71, 1.138, 21.65], [10.407, 0.289, 17.82], [7.214, 9.11, 21.851], [5.463, 6.348, 23.615], [7.167, 6.57, 19.529], [0.21, 2.394, 23.239], [5.622, -0.114, 20.044], [5.462, 10.226, 22.132], [0.214, 6.393, 21.664], [8.959, 8.794, 23.673], [1.96, 10.23, 22.138], [5.459, 3.54, 23.662], [8.835, 3.85, 18.157], [4.048, 0.218, 18.089], [7.186, 2.607, 18.001], [8.922, 5.173, 19.966], [1.96, 1.102, 23.606], [8.96, 10.23, 22.139], [7.264, 1.223, 19.515], [1.964, 4.983, 22.139], [1.99, 0.035, 20.062], [8.958, 1.1, 23.612], [8.773, 7.716, 19.748], [7.072, 7.794, 17.757], [9.601, 8.753, 16.254], [8.949, 5.624, 15.82], [5.531, 1.749, 15.398], [1.451, 7.495, 13.251], [9.48, 1.19, 14.915], [9.538, 2.866, 16.573], [10.071, 5.926, 16.47], [0.319, 8.15, 15.916], [7.672, 2.756, 15.072], [4.711, 9.255, 16.175], [6.367, 2.827, 15.49], [2.412, 4.22, 16.077], [5.338, 2.407, 19.686], [10.27, 5.425, 17.758], [2.575, 5.797, 14.333], [6.804, 6.233, 15.81], [3.202, 3.944, 17.069], [1.314, 8.985, 15.557], [4.23, 7.969, 16.459], [8.889, 2.265, 15.514]]}, "run_times": ["melt and quench of 2 cells with the learned potential PET-MAD, 64 runs (164 atoms): 2,804 to 8,060 s each on 4 vCPUs (AMD EPYC, Intel Xeon).", "r²SCAN relaxation, 128 runs (164 atoms): 140 to 1,223 s each on 16 vCPUs (AMD EPYC, Intel Xeon).", "HSE06 single point, 4 runs (164 atoms): 433 to 554 s each on 16 vCPUs (AMD EPYC)."]}